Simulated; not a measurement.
{"title": "HF breaking the Si–N back bond of (*NH)₃SiF, with H₂O as the proton's relay, on α-cristobalite SiO₂(101) with 4.9 single silanols per nm²", "sort": "cleavage of a back bond", "process": "chemical etching, by neutral molecules or atoms in a vacuum, with no ions, light or solvent", "equation": "(*NH)₃SiF + HF(g) + H₂O(g) → (*NH)₂SiF₂ + *NH₂ + H₂O(g)", "notation": "A star marks an atom that is bound to the rest of the solid, a dot a dangling bond, and (g) one molecule or atom in the gas.", "surface": "α-cristobalite SiO₂(101) with 4.9 single silanols per nm². NH took the place of three of the O atoms that bind the reacting atom to the solid. On the reacting Si atom, F took the place of OH.", "molecules": ["HF, hydrogen fluoride", "H₂O, water"], "series": [{"series": "A molecule breaks one of a surface atom's bonds (the etchant: HF; the surface: α-cristobalite SiO₂(101) with 4.9 single silanols per nm²; the site: 1; the bond: to *NH (a back bond); the atom's end groups: F; the atom's bonds to the solid: 3; the atom's replaced neighbours: 3 NH)", "what_changes": "the proton's relay", "here": "H₂O"}, {"series": "A molecule breaks one of a surface atom's bonds (the etchant: HF; the proton's relay: H₂O; the surface: α-cristobalite SiO₂(101) with 4.9 single silanols per nm²; the site: 1; the atom's end groups: F; the atom's bonds to the solid: 3; the kind of bond: one to the solid)", "what_changes": "the atom's replaced neighbours, and where an atom has unlike bonds the one that breaks", "here": "3 NH, bond to *NH (a back bond)"}], "method": {"slab": "The slab was cut from the bulk crystal, with two sheets of tetrahedra. Its lowest layers are held at the bulk's places, and their cut bonds are capped with H. Its top was annealed with the learned potential PET-MAD-S 1.6, and r²SCAN+rVV10 then chose among several forms. For this record DFT relaxed all but the 40 held atoms of the slab's 114 (Si₃₂N₃H₁₈O₆₀F), in a periodic cell of 12.86 by 12.86 Å at 99° (1.63 nm²) that is 25 Å high.", "dft": "Plane-wave PAW DFT, with a cutoff of 570 eV (around which the plane waves fade out), the Γ point alone, Gaussian smearing of 0.01 eV and a dipole correction. Each gas is one molecule in a box, at the same cutoff. Structures were converged on r²SCAN+rVV10's own forces, to 0.03 eV/Å unless a doubt says otherwise, by our optimiser, in which a learned potential only chooses the next point. Each energy is then a single point with a search for lower electronic states, magnetic ones included. The values in HSE06-D3(BJ), rev-vdW-DF2, RPBE and ωB97M-V are such single points on r²SCAN+rVV10's structures, and not those methods' own minima or saddles. RPBE has no dispersion term, so can put a state that dispersion binds, as it does a large adsorbed molecule, far too high.", "search": "Paths were searched with the potential PET-MAD (PET-MAD-S 1.6, learned from r²SCAN without spin), with D3(BJ) added. From 3 choices of reacting atoms it relaxed 179 poses with the bonds half made, tried to climb from 27 of them to saddles, and drove the bonds from 16 other starts, and found 3 paths, repeats included. 5 of the lowest paths were then tried in DFT. Each saddle has a negative curvature in DFT, and was followed down on both sides. A lower path, or another reaction altogether, may exist. Any barrier between the gas and the path's start wasn't searched for in DFT. Beside those counts, a second search from 40 new starts, with another learned potential, offered DFT two further paths. The lowest product was also sought by a second search, from new starts. Adsorbed forms were then sought again, by 234 relaxations on PET-MAD, this time also keeping those in which a proton passes to a base. DFT relaxed none of the new forms. ", "clusters": "A value “on a cluster” is the slab's in ωB97M-V, plus the named method's less ωB97M-V's on H11F2N3OSi2, which is cut from each structure around the reacting atoms, with H on its 5 cut bonds. A gas is its own cluster. Those runs are the DFT code's, all-electron and scalar-relativistic, with the functionals in x2c-TZVPPall with added diffuse functions, and with no counterpoise correction. CCSD(T) is on restricted Hartree–Fock orbitals, with a frozen core and frozen natural orbitals, in x2c-TZVPPall, and MP2 adds the step to x2c-QZVPPall with diffuse functions, without extrapolating. Whatever the cluster leaves out, such as most of a molecule's binding by dispersion, stays the hybrid's. As a test of the cut, the change from r²SCAN+rVV10 to ωB97M-V in the barrier differs by 0.01 eV between cluster and slab, or 1% of that value. The lowest product has a cluster of its own, around its reacting atoms and any other changed bonds, which is cut from the surface before the step too. No test of that cut is given.", "zero_point_terms": "They are harmonic, from the vibrations of 14 atoms at and around the reacting bonds, with all the others held.", "warnings": "The optimiser's points go through the program's interface for dynamics, which can warn of a trajectory's energy whenever the search jumps to an unrelated structure. A real change of electronic state at a given structure shows against its single point, and is then listed as a doubt."}, "known_errors": ["Where 17 saddles from the same search were set against experiments, mostly for small molecules on silicon and metals, r²SCAN+rVV10's energy from the gas was off by 0.38 eV on average (70% of their mean size), and too low in 16. Against seven measured activation energies of eliminations from silanes, halodisilanes and germanes in the gas, r²SCAN+rVV10 with zero-point terms was off by 0.18 eV on average (8%), and missed our mark on the changes between like reactions (0.28 eV off, or about 100% of their mean size). On those molecules ωB97M-V (7%) and CCSD(T) (5%) met our marks. The highest step of one atom's removal didn't predict the measured activation energies of eight whole etches of Si and SiO₂, and missed our mark. Three of those, all by halogens or their atoms, had a stage for which no path to a stable product was found, and the other five were off by 0.8 eV on average (about 80%).", "In a random 44 steps with a whole barrier, a harder search from another seed moved that by a mean 0.04 eV (3%), and lowered no highest saddle by over 0.05 eV, but in two it found only a barrier 0.3 or 0.5 eV (5 or 48%) higher. Of eight with a partial or stray path, it lowered one by 1.05 eV (75% of those barriers' mean). Of 11 with no barrier, it gave a saddle in one. ", "Energies are electronic ones, extrapolated to no smearing, with no zero-point, thermal or entropy terms and no spin–orbit coupling. They hold for this slab and coverage, and the slab's size wasn't varied for this case.", "A lower adsorbed form may still lie nearby. "], "doubts": ["Some of these results are doubtful; see the notes after them."], "reacting_bonds": {"mechanism_searched": "The reacting Si atom gains F, and the N atom from which it parts gains H. The proton goes by way of H₂O, which takes it and gives up one of its own.", "site_and_mechanism": "by a relay", "bonds_to_form": ["Si81–F115", "O117–H116", "N78–H118"], "bonds_to_break": ["F115–H116", "O117–H118", "Si81–N78"]}, "outcome": "Two saddles were found on the path. ", "values": [{"quantity": "barrier", "definition": "The energy of saddle 1 less that of the path's start. It's the path's largest rise from a minimum to a later saddle.", "eV": {"r²SCAN+rVV10": 1.09, "CCSD(T) on a cluster": 1.3, "HSE06-D3(BJ)": 1.19, "rev-vdW-DF2": 1.03, "RPBE": 1.27, "ωB97M-V": 1.25}, "agreement": "The slab's 4 methods with dispersion span 0.22 eV, or 20% of r²SCAN+rVV10's value.", "zero_point_term_to_add_eV": {"r²SCAN+rVV10": -0.01}}, {"quantity": "saddle's energy from the gas", "definition": "The energy of saddle 1 less that of the reactants apart. It's negative where the saddle lies below the gas's level.", "eV": {"r²SCAN+rVV10": -0.26, "CCSD(T) on a cluster": 0.14, "HSE06-D3(BJ)": -0.06, "rev-vdW-DF2": -0.19, "RPBE": 0.56, "ωB97M-V": 0.04}, "agreement": "The slab's 4 methods with dispersion disagree on the sign, and span 0.30 eV, or 115% of r²SCAN+rVV10's value. RPBE, without dispersion, has the opposite sign to r²SCAN+rVV10. CCSD(T) on a cluster has the opposite sign to r²SCAN+rVV10.", "zero_point_term_to_add_eV": {"r²SCAN+rVV10": 0.18}}, {"quantity": "reverse barrier", "definition": "The energy of saddle 1 less that of intermediate 2. It's the largest such rise on the way back from the path's end.", "eV": {"r²SCAN+rVV10": 0.97, "CCSD(T) on a cluster": 1.16, "HSE06-D3(BJ)": 1.01, "rev-vdW-DF2": 0.85, "RPBE": 0.95, "ωB97M-V": 1.1}, "agreement": "The slab's 4 methods with dispersion span 0.25 eV, or 26% of r²SCAN+rVV10's value.", "zero_point_term_to_add_eV": {"r²SCAN+rVV10": -0.11}}, {"quantity": "adsorption energy", "definition": "The energy of the path's start less that of the reactants apart. It's negative where the gas binds, before it reacts. Only places near the reacting sites were searched.", "eV": {"r²SCAN+rVV10": -1.35, "CCSD(T) on a cluster": -1.15, "HSE06-D3(BJ)": -1.25, "rev-vdW-DF2": -1.22, "RPBE": -0.72, "ωB97M-V": -1.21}, "agreement": "The slab's 4 methods with dispersion agree on the sign, and span 0.14 eV, or 10% of r²SCAN+rVV10's value. RPBE, without dispersion, has the same sign as r²SCAN+rVV10.", "zero_point_term_to_add_eV": {"r²SCAN+rVV10": 0.19}}, {"quantity": "reaction energy", "definition": "The energy of the products apart less that of the reactants apart. It's negative where the step releases energy. The surface after was relaxed from this path's end, and may not be in its lowest form.", "eV": null, "withheld_because": ["The surface after the step isn't the equation's product, since Si81–N78 formed again as it relaxed."]}, {"quantity": "reaction energy to the lowest product found", "definition": "The same equation's energy, to the lowest product of a separate search over sites and conformers, which a learned potential proposed and DFT relaxed. No path to that product is given. This case's series take this value. Its route or site: by a relay. In it N57 is bonded to H113, H118 and Si53; Si81 is bonded to F115, F114, N85 and N78; F115 is bonded to Si81; H118 is bonded to N57.", "eV": {"r²SCAN+rVV10": -0.73, "CCSD(T) on a cluster": -0.64, "HSE06-D3(BJ)": -0.58, "rev-vdW-DF2": -0.62, "RPBE": -0.31, "ωB97M-V": -0.67}, "agreement": "The slab's 4 methods with dispersion agree on the sign, and span 0.15 eV, or 21% of r²SCAN+rVV10's value. RPBE, without dispersion, has the same sign as r²SCAN+rVV10."}, {"quantity": "reaction energy before anything leaves", "definition": "The energy of the path's end less that of the reactants apart.", "eV": {"r²SCAN+rVV10": -1.18, "CCSD(T) on a cluster": -1.0, "HSE06-D3(BJ)": -1.02, "rev-vdW-DF2": -0.97, "RPBE": -0.38, "ωB97M-V": -1.04}, "agreement": "The slab's 4 methods with dispersion agree on the sign, and span 0.21 eV, or 18% of r²SCAN+rVV10's value. RPBE, without dispersion, has the same sign as r²SCAN+rVV10.", "zero_point_term_to_add_eV": {"r²SCAN+rVV10": 0.25}}, {"quantity": "desorption energy of what leaves", "definition": "The energy of the products apart less that of the path's end. It includes the surface's relaxation afterwards, and no barrier to it was searched for.", "eV": null, "withheld_because": ["The surface after the step isn't the equation's product, since Si81–N78 formed again as it relaxed."]}], "rate_constants": {"about": "log₁₀ of rates in s⁻¹ over one saddle at one site, by harmonic transition-state theory. Each takes its method's energies, and r²SCAN+rVV10's quantum vibrations of the atoms that the zero-point terms cover, with those under 50 cm⁻¹ raised to that. The spread is that of the methods with dispersion. It isn't the whole error, since tunnelling, other paths, anharmonic motion and the other atoms' entropy are left out. None is given where a barrier is too low for the theory, or from a molecule that the method binds by under 3kT. They haven't been checked against measurements, and aren't rates of growth or etching.", "tables": [{"of": "From the path's start over saddle 1. The molecule can desorb instead, so this doesn't rank gases by how readily they react.", "rates": [{"celsius": 25, "log10_per_second": {"r²SCAN+rVV10": -6.5, "CCSD(T) on a cluster": -10.0, "HSE06-D3(BJ)": -8.2, "rev-vdW-DF2": -5.4, "RPBE": -9.6, "ωB97M-V": -9.2}, "spread_in_decades": 4.6}, {"celsius": 250, "log10_per_second": {"r²SCAN+rVV10": 1.0, "CCSD(T) on a cluster": -1.0, "HSE06-D3(BJ)": 0.1, "rev-vdW-DF2": 1.7, "RPBE": -0.7, "ωB97M-V": -0.5}, "spread_in_decades": 2.7}, {"celsius": 600, "log10_per_second": {"r²SCAN+rVV10": 5.0, "CCSD(T) on a cluster": 3.8, "HSE06-D3(BJ)": 4.4, "rev-vdW-DF2": 5.3, "RPBE": 3.9, "ωB97M-V": 4.1}, "spread_in_decades": 1.5}]}, {"of": "Backwards from intermediate 2 over saddle 1. The molecule can desorb instead, so this doesn't rank gases by how readily they react.", "rates": [{"celsius": 25, "log10_per_second": {"r²SCAN+rVV10": -2.0, "CCSD(T) on a cluster": -5.1, "HSE06-D3(BJ)": -2.7, "rev-vdW-DF2": 0.0, "RPBE": null, "ωB97M-V": -4.1}, "spread_in_decades": 5.1}, {"celsius": 250, "log10_per_second": {"r²SCAN+rVV10": 4.1, "CCSD(T) on a cluster": 2.4, "HSE06-D3(BJ)": 3.8, "rev-vdW-DF2": 5.3, "RPBE": null, "ωB97M-V": 2.9}, "spread_in_decades": 2.9}, {"celsius": 600, "log10_per_second": {"r²SCAN+rVV10": 7.4, "CCSD(T) on a cluster": 6.3, "HSE06-D3(BJ)": 7.1, "rev-vdW-DF2": 8.1, "RPBE": null, "ωB97M-V": 6.6}, "spread_in_decades": 1.8}]}]}, "notes": ["Where two minima follow each other on the path, the saddle between them wasn't located. They can differ in conformation or in bonding."], "states": {"about": "All of these are r²SCAN+rVV10's, unless a key names another method. An atom's number is its place in the cell, and a bonded neighbour is any atom within about 1.3 times the sum of the covalent radii, which at a saddle can be a mere contact. Energies count from the surface before the step, with any arriving gas far away. An imaginary wavenumber is from DFT's curvature along a direction that the optimiser's model gave, so its size is a lower limit. Stiff vibrations are the harmonic ones above 1300 cm⁻¹, of the atoms around the reacting bonds alone. A slab's gap and edges are those of the whole thin slab at its k-points, surface states and underside included, so they aren't the material's own. Where a molecule has no bound empty level, its LUMO is a state of its box. The dipole is the whole cell's, and is positive where its positive end is on top.", "in_order": [{"state": "the surface before the step", "is": "a minimum", "lengths_Å": {"Si81–N78": 1.71}, "stiff_vibrations_per_cm": [3514, 3520, 3543], "bonded_neighbours_Å": {"N78": "H112 1.01, Si54 1.70, Si81 1.71", "Si81": "F114 1.60, N85 1.70, N57 1.70, N78 1.71"}, "bader_charges_e": {"N78": -2.02, "Si81": 3.28}, "gap_eV": {"r²SCAN+rVV10": 5.53, "HSE06-D3(BJ)": 6.44}, "band_edges_from_the_vacuum_eV": {"r²SCAN+rVV10": {"highest_filled": -7.02, "lowest_empty": -1.49}, "HSE06-D3(BJ)": {"highest_filled": -7.77, "lowest_empty": -1.33}}, "dipole_e_Å": 0.0, "angles_deg": {"Si81–N78–Si54": 129}}, {"state": "the first arriving gas", "is": "a molecule of HF", "lengths_Å": {"F115–H116": 0.92}, "stiff_vibrations_per_cm": [4095], "bonded_neighbours_Å": {"F115": "H116 0.92", "H116": "F115 0.92"}, "bader_charges_e": {"F115": -0.72, "H116": 0.72}, "homo_lumo_gap_eV": {"r²SCAN+rVV10": 9.73, "HSE06-D3(BJ)": 10.74}}, {"state": "the second arriving gas", "is": "a molecule of H₂O", "lengths_Å": {"O117–H118": 0.96}, "stiff_vibrations_per_cm": [1643, 3811, 3912], "bonded_neighbours_Å": {"O117": "H118 0.96, H119 0.96", "H118": "O117 0.96"}, "bader_charges_e": {"O117": -1.14, "H118": 0.57}, "homo_lumo_gap_eV": {"r²SCAN+rVV10": 7.22, "HSE06-D3(BJ)": 7.97}}, {"state": "the path's start", "is": "a minimum", "energy_eV": -1.35, "lengths_Å": {"Si81–F115": 3.69, "O117–H116": 1.45, "N78–H118": 2.85, "F115–H116": 0.99, "O117–H118": 0.97, "Si81–N78": 1.7}, "stiff_vibrations_per_cm": [1649, 2663, 3499, 3515, 3525, 3554, 3764], "bonded_neighbours_Å": {"N78": "H112 1.02, Si54 1.70, Si81 1.70", "Si81": "F114 1.62, N85 1.69, N78 1.70, N57 1.70", "F115": "H116 0.99", "H116": "F115 0.99", "O117": "H118 0.97, H119 0.98", "H118": "O117 0.97"}, "bader_charges_e": {"N78": -2.03, "Si81": 3.28, "F115": -0.8, "H116": 0.73, "O117": -1.21, "H118": 0.61, "sum over the atoms from the gas": -0.03}, "gap_eV": {"r²SCAN+rVV10": 5.52, "HSE06-D3(BJ)": 6.4}, "dipole_e_Å": -0.01}, {"state": "saddle 1", "is": "a saddle", "energy_eV": -0.26, "lengths_Å": {"Si81–F115": 2.49, "O117–H116": 1.07, "N78–H118": 1.11, "F115–H116": 1.33, "O117–H118": 1.52, "Si81–N78": 1.82}, "angles_deg": {"H116–F115–Si81": 95, "N78–Si81–F115": 73, "F115–H116–O117": 158, "H118–O117–H116": 81, "O117–H118–N78": 166, "Si81–N78–H118": 103}, "imaginary_wavenumber_per_cm": 141, "bonded_neighbours_Å": {"N78": "H112 1.03, H118 1.11, Si54 1.79, Si81 1.82", "Si81": "F114 1.59, N85 1.68, N57 1.70, N78 1.82", "F115": "none", "H116": "O117 1.07", "O117": "H119 0.97, H116 1.07", "H118": "N78 1.11"}, "bader_charges_e": {"N78": -1.83, "Si81": 3.27, "F115": -0.82, "H116": 0.68, "O117": -1.25, "H118": 0.53}, "gap_eV": {"r²SCAN+rVV10": 5.73, "HSE06-D3(BJ)": 6.75}, "dipole_e_Å": -0.45}, {"state": "intermediate 1", "is": "a minimum", "energy_eV": -0.93, "lengths_Å": {"Si81–F115": 1.71, "O117–H116": 0.97, "N78–H118": 1.03, "F115–H116": 1.79, "O117–H118": 2.04, "Si81–N78": 1.93}}, {"state": "intermediate 2", "is": "a minimum", "energy_eV": -1.24, "lengths_Å": {"Si81–F115": 1.63, "O117–H116": 0.96, "N78–H118": 1.02, "F115–H116": 1.97, "O117–H118": 4.08, "Si81–N78": 2.1}, "stiff_vibrations_per_cm": [1595, 1674, 3405, 3495, 3508, 3545, 3638, 3818], "bonded_neighbours_Å": {"N78": "H118 1.02, H112 1.02, Si54 1.77, Si81 2.10", "Si81": "F115 1.63, F114 1.66, N57 1.72, N85 1.72, N78 2.10", "F115": "Si81 1.63", "H116": "O117 0.96", "O117": "H116 0.96, H119 0.97", "H118": "N78 1.02"}, "bader_charges_e": {"N78": -1.62, "Si81": 3.3, "F115": -0.88, "H116": 0.61, "O117": -1.19, "H118": 0.42}, "gap_eV": {"r²SCAN+rVV10": 5.43, "HSE06-D3(BJ)": 6.37}, "dipole_e_Å": -0.23}, {"state": "saddle 2", "is": "a saddle", "energy_eV": -1.18, "lengths_Å": {"Si81–F115": 1.6, "O117–H116": 0.96, "N78–H118": 1.01, "F115–H116": 1.95, "O117–H118": 3.65, "Si81–N78": 2.61}, "angles_deg": {"H116–F115–Si81": 179, "N78–Si81–F115": 72, "F115–H116–O117": 145, "H118–O117–H116": 53, "O117–H118–N78": 112, "Si81–N78–H118": 90}, "imaginary_wavenumber_per_cm": 29, "stiff_vibrations_per_cm": [1586, 1667, 3480, 3502, 3536, 3592, 3611, 3830], "bonded_neighbours_Å": {"N78": "H118 1.01, H112 1.01, Si54 1.72", "Si81": "F115 1.60, F114 1.62, N57 1.69, N85 1.70", "F115": "Si81 1.60", "H116": "O117 0.96", "O117": "H116 0.96, H119 0.97", "H118": "N78 1.01"}, "bader_charges_e": {"N78": -1.58, "Si81": 3.3, "F115": -0.89, "H116": 0.61, "O117": -1.2, "H118": 0.4}, "gap_eV": {"r²SCAN+rVV10": 5.51, "HSE06-D3(BJ)": 6.43}, "dipole_e_Å": -0.12}, {"state": "the path's end", "is": "a minimum", "energy_eV": -1.18, "lengths_Å": {"Si81–F115": 1.6, "O117–H116": 0.96, "N78–H118": 1.01, "F115–H116": 1.95, "O117–H118": 3.54, "Si81–N78": 2.74}, "stiff_vibrations_per_cm": [1583, 1665, 3479, 3524, 3538, 3609, 3614, 3830], "bonded_neighbours_Å": {"N78": "H118 1.01, H112 1.01, Si54 1.70", "Si81": "F115 1.60, F114 1.61, N57 1.69, N85 1.69", "F115": "Si81 1.60", "H116": "O117 0.96", "O117": "H116 0.96, H119 0.97", "H118": "N78 1.01"}, "bader_charges_e": {"N78": -1.58, "Si81": 3.31, "F115": -0.88, "H116": 0.61, "O117": -1.21, "H118": 0.4}, "gap_eV": {"r²SCAN+rVV10": 5.46, "HSE06-D3(BJ)": 6.39}, "dipole_e_Å": -0.08}, {"state": "the surface after the step", "is": "a minimum", "lengths_Å": {"Si81–F115": 1.64, "N78–H118": 1.02, "Si81–N78": 2.06}, "stiff_vibrations_per_cm": [1586, 3410, 3489, 3508, 3550], "bonded_neighbours_Å": {"N78": "H118 1.02, H112 1.02, Si54 1.77, Si81 2.06", "Si81": "F115 1.64, F114 1.66, N57 1.72, N85 1.73, N78 2.06", "F115": "Si81 1.64", "H118": "N78 1.02"}, "bader_charges_e": {"N78": -1.62, "Si81": 3.3, "F115": -0.88, "H118": 0.42}, "gap_eV": {"r²SCAN+rVV10": 5.42, "HSE06-D3(BJ)": 6.36}, "band_edges_from_the_vacuum_eV": {"r²SCAN+rVV10": {"highest_filled": -7.01, "lowest_empty": -1.59}, "HSE06-D3(BJ)": {"highest_filled": -7.76, "lowest_empty": -1.4}}, "dipole_e_Å": -0.19}, {"state": "the leaving gas", "is": "a molecule of H₂O", "lengths_Å": {"O117–H116": 0.96}, "stiff_vibrations_per_cm": [1642, 3810, 3914], "bonded_neighbours_Å": {"H116": "O117 0.96", "O117": "H116 0.96, H119 0.96"}, "bader_charges_e": {"H116": 0.57, "O117": -1.14}, "homo_lumo_gap_eV": {"r²SCAN+rVV10": 7.22, "HSE06-D3(BJ)": 7.97}}]}, "structures": {"about": "Positions in Å of the reacting groups and the atoms that hold them, with the vacuum along +z. The minima and saddles are r²SCAN+rVV10's. The slab is periodic in its plane, so two bonded atoms may be printed a cell apart.", "the path's start": "Si54 4.69 0.42 11.34; N57 7.16 -1.82 11.81; N78 5.95 0.59 12.46; Si81 7.21 -0.48 12.85; N85 8.71 0.31 12.92; H112 6.12 1.53 12.80; F114 6.98 -1.01 14.36; F115 7.28 2.66 14.79; H116 6.54 2.12 15.17; O117 5.47 1.24 15.62; H118 5.67 0.35 15.29; H119 4.63 1.49 15.20", "saddle 1": "Si54 4.53 0.42 11.33; N57 7.31 -1.41 11.49; N78 5.72 0.56 12.65; Si81 7.24 -0.41 12.88; N85 8.57 0.62 12.99; H112 6.03 1.53 12.78; F114 7.02 -1.47 14.04; F115 6.96 1.00 14.92; H116 5.76 0.52 15.21; O117 4.76 0.16 15.05; H118 5.18 0.38 13.60; H119 4.16 0.91 15.19", "saddle 2": "Si54 4.87 0.42 11.41; N57 7.47 -1.92 12.13; N78 6.36 0.81 12.15; Si81 7.90 -0.88 13.39; N85 9.01 0.37 13.09; H112 6.96 1.28 11.48; F114 8.72 -1.78 14.46; F115 6.67 -0.54 14.36; H116 5.15 -0.11 15.51; O117 4.19 -0.05 15.56; H118 6.32 1.39 12.98; H119 3.96 0.84 15.25", "the path's end": "Si54 4.86 0.43 11.40; N57 7.52 -1.91 12.16; N78 6.33 0.84 12.15; Si81 8.00 -0.91 13.43; N85 9.04 0.38 13.10; H112 6.94 1.34 11.51; F114 8.82 -1.80 14.49; F115 6.76 -0.54 14.39; H116 5.20 -0.09 15.47; O117 4.24 -0.04 15.53; H118 6.31 1.36 13.02; H119 4.00 0.85 15.23"}, "notes_on_the_results": {"doubts": ["Another proposed path, which might be lower, came to nothing in DFT. What stays took another site."]}, "run_times": ["relaxations with the learned potential PET-MAD and D3(BJ) (114 atoms): 102 s on 8 vCPUs (Intel Xeon).", "r²SCAN+rVV10 relaxation, with the learned potential PET-MAD choosing the steps, 16 runs (114 to 119 atoms): 35 to 188 s each on 16 vCPUs (AMD EPYC, AMD EPYC 9755, Intel Xeon).", "r²SCAN+rVV10 single point, with a search for lower electronic states, 24 runs (114 to 119 atoms): 57 to 179 s each on 16 vCPUs (AMD EPYC, AMD EPYC 9755, Intel Xeon).", "search for the lowest product with the learned potential PET-MAD and D3(BJ), 2 runs (116 to 119 atoms): 287 to 380 s each on 16 vCPUs (AMD EPYC).", "search for the step's paths with the learned potential PET-MAD and D3(BJ) (119 atoms): 4,759 s on 16 vCPUs (Intel Xeon).", "starts for a second search with the learned potential PET-MAD and D3(BJ) (119 atoms): 282 s on 8 vCPUs (Intel Xeon).", "searches for saddles and their ends with a learned potential, and not DFT (119 atoms): 70 s on one shared H100.", "single points on a second search's paths with the learned potential PET-MAD and D3(BJ) (119 atoms): 241 s on 4 vCPUs (Intel Xeon).", "r²SCAN+rVV10 relaxation of a molecule in the DFT code, with the learned potential PET-MAD choosing the steps, 4 runs (2 to 3 atoms): 11 to 23 s each on 8 vCPUs (AMD EPYC, Intel Xeon).", "r²SCAN+rVV10 single point of a molecule in the DFT code, with a search for lower electronic states, 4 runs (2 to 3 atoms): 12 to 37 s each on 8 vCPUs (AMD EPYC, Intel Xeon).", "r²SCAN+rVV10 search for saddles and their ends in the DFT code, with the learned potential PET-MAD choosing the steps (119 atoms): 13,319 s on 16 vCPUs (Intel Xeon).", "first guesses at the step's saddles with the learned potential PET-MAD and D3(BJ) (116 atoms): 402 s on 16 vCPUs (AMD EPYC).", "relaxations with a learned potential, and not DFT (116 atoms): 73 s on one shared H100.", "checks of the proposed structures with the learned potential PET-MAD and D3(BJ) (116 atoms): 19 s on 8 vCPUs (Intel Xeon).", "rev-vdW-DF2 single point, with a search for lower electronic states, 3 runs (114 to 119 atoms): 40 to 70 s each on 16 vCPUs (AMD EPYC, Intel Xeon, Intel Xeon 6975P-C).", "RPBE single point, with a search for lower electronic states, 3 runs (114 to 119 atoms): 22 to 48 s each on 16 vCPUs (AMD EPYC).", "HSE06-D3(BJ) single point, with a search for lower electronic states, 2 runs (114 to 116 atoms): 155 to 747 s each on 16 vCPUs (AMD EPYC, Intel Xeon).", "ωB97M-V single point, with a search for lower electronic states, 2 runs (114 to 116 atoms): 459 to 683 s each on 16 vCPUs (AMD EPYC, Intel Xeon).", "rev-vdW-DF2 single point of a molecule in the DFT code, with a search for lower electronic states, 4 runs (2 to 3 atoms): 9 to 13 s each on 8 vCPUs (AMD EPYC).", "RPBE single point of a molecule in the DFT code, with a search for lower electronic states, 4 runs (2 to 3 atoms): 6 to 66 s each on 8 vCPUs (AMD EPYC, Intel Xeon).", "HSE06-D3(BJ) single point of a molecule in the DFT code, with a search for lower electronic states, 4 runs (2 to 3 atoms): 10 to 34 s each on 8 vCPUs (AMD EPYC, Intel Xeon).", "ωB97M-V single point of a molecule in the DFT code, with a search for lower electronic states, 4 runs (2 to 3 atoms): 29 to 32 s each on 8 vCPUs (AMD EPYC).", "rev-vdW-DF2 single points on 5 structures in the DFT code, with a search for lower electronic states, 2 runs (119 atoms): 198 to 320 s each on 16 vCPUs (AMD EPYC, Intel Xeon).", "RPBE single points on 5 structures in the DFT code, with a search for lower electronic states, 2 runs (119 atoms): 117 to 193 s each on 16 vCPUs (AMD EPYC, Intel Xeon).", "HSE06-D3(BJ) single points on 5 structures in the DFT code, with a search for lower electronic states (119 atoms): 955 s on 16 vCPUs (AMD EPYC).", "ωB97M-V single points on 5 structures in the DFT code, with a search for lower electronic states (119 atoms): 4,505 s on 16 vCPUs (Intel Xeon).", "r²SCAN+rVV10 force constants by finite differences in the DFT code, 9 runs (114 to 119 atoms): 462 to 4,643 s each on 16 vCPUs (AMD EPYC, Intel Xeon).", "r²SCAN+rVV10 force constants by finite differences in the DFT code, 4 runs (2 to 3 atoms): 25 to 119 s each on 8 vCPUs (AMD EPYC, Intel Xeon).", "HSE06-D3(BJ) single point, with a search for lower electronic states (119 atoms): 14 s on one H100.", "ωB97M-V single point, with a search for lower electronic states (119 atoms): 27 s on one H100.", "search for adsorbed complexes with the learned potential PET-MAD and D3(BJ), 4 runs (119 atoms): 645 to 1,245 s each on 16 vCPUs (AMD EPYC, Intel Xeon).", "r²SCAN+rVV10 search for a saddle and its ends in the DFT code, with the learned potential PET-MAD choosing the steps, 2 runs (119 atoms): 295 to 366 s each on 16 vCPUs (AMD EPYC, AMD EPYC 9755).", "HSE06-D3(BJ) single points on 5 structures in the DFT code, with a search for lower electronic states (119 atoms): 102 s on one H100.", "ωB97M-V single points on 5 structures in the DFT code, with a search for lower electronic states (119 atoms): 137 s on one H100.", "single points of a molecule or a capped cluster in HSE06-D3(BJ), ωB97M-V, r²SCAN+rVV10, in a triple-zeta basis, in the DFT code, 12 runs (2 to 19 atoms): 3 to 50 s each on 8 vCPUs (AMD EPYC, AMD EPYC 9755, Intel Xeon).", "CCSD(T) of a molecule or a capped cluster in a triple-zeta basis, with MP2 in a quadruple-zeta one, in the DFT code, 9 runs (14 to 19 atoms): 42 to 95 s each on 16 vCPUs (AMD EPYC, AMD EPYC 9755, Intel Xeon).", "CCSD(T) of a molecule or a capped cluster in a triple-zeta basis, with MP2 in a quadruple-zeta one, in the DFT code, 3 runs (2 to 3 atoms): 4 to 6 s each on 8 vCPUs (AMD EPYC, Intel Xeon)."]}